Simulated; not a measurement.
{"step": "Mo((CH3)3CN)2(N(CH3)2)2* → Mo((CH3)3CN)2(N(CH3)2)* + N(CH3)2*", "covered_by": "(CH3)3CN*, 3 in the cell, or 1.8 a nm²", "face": "tetragonal MoSi₂(112)", "about": "Part of a network of reactions for the thermal atomic layer deposition of MoSi2 on itself. The slab was cut from the crystal at rev-vdW-DF2's lattice (a = 3.215, c = 7.867 Å), and is 8.3 Å thick, with its lowest 57% of atoms held and Si outermost. In rev-vdW-DF2 it had the lowest surface energy of 19 endings of 9 low-index faces that aren't polar, each in its smallest cell, at chemical potentials midway between those of the film's equilibria with its two neighbouring solids. In rev-vdW-DF2's tests of this slab with Cl, CO and an adatom, a finer k-mesh than the energies' moved an energy of adsorption by up to 0.02 eV (1.8%), a wider cell (where the site was the same) by 0.03 eV (2.3%), and more held layers by 0.09 eV (7.4%), where the percentages are of those energies' mean size. Its outer atoms shift off their symmetric places, in patterns that lie within 0.02 eV a cell of one another. The film is taken to be this form of the crystal, though it may grow in another, or be amorphous.", "method": "Plane-wave PAW DFT in our DFT code. rev-vdW-DF2 made the structures and vibrations, from starts that learned potentials proposed, and r²SCAN+rVV10, optB88-vdW and RPBE are single points on those structures. optB88-vdW is close kin to rev-vdW-DF2, so their agreement shows little. RPBE has no dispersion, so it binds large fragments too weakly, to the slab and to each other. A star marks what is adsorbed. Energies are electronic, with no zero-point energy unless they say so. PET-MAD ran with D3 dispersion. The slab is Mo32Si80, with its lowest 64 atoms held, in a cell of 1.65 nm² by 27.5 Å, with a dipole correction. Its k-mesh is 2×2 shifted for structures and 2×2 shifted for energies, which are extrapolated from a Gaussian smearing of 0.2 eV. Each energy had a search for lower electronic states. rev-vdW-DF2's also tested for a magnet, and the other methods have spin only where it found one. In a bond or a structure the slab's atoms are marked (s) and the layer's (l), and z is from the slab's highest atom under the layer alone. Atoms count as bonded within 1.22 times the sum of their covalent radii plus 0.1 Å, and hollows of different stacking aren't told apart. Wavenumbers are with the slab held still, so by the reduced mass the stretch of a bond to one of its atoms is too low, by up to about half where that atom is much the lighter. The layer is held still too, so the stretch of a heavy atom's bond to one of its light atoms can be several times too low. The layer's copies are spectators, and whatever the equation names is added to them. Every structure has that same count, which stay whole on the slab but are arranged anew, and its energy is taken against the layer alone, as its own search arranged it, which needn't be the lowest way. What is added can squeeze the spectators into the rest of a small cell, which can cost more than on a wide face at this coverage. Only a metal atom that is added, bare or in a complex, may bond to spectators, and not if one of its ligands is their like. Any other bond to one counts as another species, and so as another step. Whether such a layer would form, or last at a process's temperature, isn't tested here. Each reactant and product is at its lowest found, in a cell of its own with the whole layer. But Mo((CH3)3CN)2(N(CH3)2)2* was sought by landing the free molecule, so a lower form may lie behind a barrier. A path may pass through such a form, and the values still count from the given one.", "the_layer_alone_in_rev-vdW-DF2": {"copies_by_their_bonds": {"N to 1 Mo and 2 Si": 3}}, "search": "The learned potential PET-MAD began 18 scans and 40 guesses with the bonds half made, tried tops in 112 further arrangements of the spectators, and refined the lowest. A further search put DFT's top on the clean face among the spectators. Another search began from a low pose of Mo((CH3)3CN)2(N(CH3)2)2* that DFT had relaxed, and DFT also tried pulling that apart. DFT tried only the lowest few paths, and a lower one may exist. Moves between sites, of the spectators too, are taken to be faster than the step.", "known_errors": ["Against 15 barriers of small molecules on Ru, Rh, Ir and NiAl, derived from measurements (three are those of functionals that match molecular beams, one of them RPBE), the mean absolute error was 0.41 eV (46% of the mean size) in rev-vdW-DF2, 0.50 (55%) in r²SCAN+rVV10, 0.35 (39%) in optB88-vdW and 0.16 (18%) in RPBE. On average rev-vdW-DF2 put the 7 from the gas 0.56 eV (77%) too low, the 5 splittings on the surface 0.29 eV (31%) too low and the 3 recombinations 0.28 eV (22%) too high. In rev-vdW-DF2, 29 differences between them of over 0.2 eV (0.87 on average) were 58% off, and 86% had the right sign. So rev-vdW-DF2 missed our pass mark (0.2 eV and 25%, with differences under 50% off and 85% right in sign). RPBE met it. Trends between faces are barely tested. No measured case had a halogen, a precursor or a large ligand, or was on Mo or a silicide.", "In all 26 whole reactions that were checked against tabulated enthalpies (of metal halides, carbonyls and RuO₄), all four methods put the way from the gaseous precursor to the film too far uphill, by a mean 1.6 to 1.9 eV a molecule (47% to 57% of the mean size). Their spread doesn't show this error, and how it's shared among the steps is unknown.", "That check is of clean faces. Among spectators only two values were checked, water's binding among O on Ru and CO's barrier to burning among O on Rh (with 0.44 of a layer, against the measured 0.5), and the mean absolute error was 0.18 eV (20% of the mean size) in rev-vdW-DF2, 0.33 (37%) in r²SCAN+rVV10, 0.18 (21%) in optB88-vdW and 0.27 (30%) in RPBE. These are too few for a pass.", "A lower arrangement may exist. A fragment that is no step's reactant has seldom had such a start.", "Of 161 random states and tops on covered faces, a search twice as long from another seed found one lower by over 0.1 eV for 29 (18%), by 1.12 eV at most, and only a higher one for 25. It found one for 1 of the 2 that had none.", "In 14 random cases with no spin in the narrower cells, VASP's r²SCAN+rVV10 gave the saddles' heights over their two ends within 0.008 eV of this program's on average (1.0% of their mean size), and 0.04 eV at worst."], "outcome": "The top is a saddle that was converged on DFT's forces, with a negative curvature along its mode. DFT relaxations from its two sides gave the structures before and after it. Those could stop at 0.05 eV/Å, so either may be a shelf and no true minimum.", "top_above_the_reactants_eV": {"covered": {"r²SCAN+rVV10": 1.05, "optB88-vdW": 0.98, "RPBE": 0.96}, "clean": {"rev-vdW-DF2": 0.3, "r²SCAN+rVV10": 0.36, "optB88-vdW": 0.3, "RPBE": 0.23}}, "top_above_the_free_molecule_eV": {"covered": {"r²SCAN+rVV10": -1.11, "optB88-vdW": -0.86, "RPBE": 3.67, "signs": "differ, but only by RPBE's"}, "clean": {"rev-vdW-DF2": -2.78, "r²SCAN+rVV10": -3.11, "optB88-vdW": -2.95, "RPBE": 0.18}}, "rise_of_the_top_from_the_clean_face_eV": {"r²SCAN+rVV10": 2.0, "optB88-vdW": 2.09, "RPBE": 3.49, "signs": "agree"}, "entrance": "PET-MAD pressed the molecule through the layer onto the slab and lifted it off in several ways, and DFT relaxed only the highest point of the lowest one or two, with the height of its centre held and springs that keep its bonds from stretching far, which can raise it. A point whose layer then moved by over 0.8 Å is passed over, so the easiest way in may be lower. It lay 5.5 Å from the slab, and at -0.16 eV against the free molecule in rev-vdW-DF2. So no clear barrier over the gas was seen, but the potential may hide one further in.", "rates": {"about": "By transition-state theory, at kT/h over the highest in free energy of the top and the two sides, with no tunnelling, diffusion or count of equivalent paths. Where two fragments meet, a constant is per site, and is to be multiplied by both coverages. The adsorbate's atoms vibrate harmonically on a rigid slab, with imaginary modes and those under 50 cm⁻¹ raised to that, which understates the entropy of what is loosely bound. They leave out the layer's own vibrations and the entropy of its arrangements. The products apart have no energy here, so no rise to them is counted.", "°C": [200, 300, 400], "forward": {"rev-vdW-DF2_zero_point_change_to_the_top_eV": -0.01, "rev-vdW-DF2_prefactor_over_the_top_at_300_°C_per_s": "8.1e+12", "log10_rate_constant_per_s": {"rev-vdW-DF2": [2.8, 4.6, 5.8], "r²SCAN+rVV10": [1.8, 3.8, 5.1], "optB88-vdW": [2.5, 4.4, 5.7], "RPBE": [2.7, 4.5, 5.8], "range": [1.0, 0.8, 0.7], "range_without_RPBE": [1.0, 0.8, 0.7]}}, "from_the_gas": {"about": "Of an ideal gas that is trapped at every collision, and then either leaves or takes this step, on 15 sites a nm². It assumes a free way to where the path begins, which may be a ready hole in the layer, so the real chance may be orders of magnitude lower.", "collisions_per_site_and_s_at_10_Pa": [4500.0, 4100.0, 3700.0], "log10_chance_per_collision_if_the_way_in_is_free": {"rev-vdW-DF2": [-8.8, -9.5, -9.9], "r²SCAN+rVV10": [-2.7, -4.4, -5.6], "optB88-vdW": [-5.4, -6.6, -7.5], "RPBE": [-53.6, -46.5, -41.4], "range": [50.9, 42.1, 35.8], "range_without_RPBE": [6.1, 5.1, 4.3]}}}, "in_rev-vdW-DF2": {"apart": {"Mo((CH3)3CN)2(N(CH3)2)2*": "Mo to 4 Si; N to 1 Si (×3)"}, "along_the_path": {"before": {"eV_against_the_top_on_the_structures_mesh": -0.52, "parting_Mo1–N43_Å": 2.23, "bonded": "Mo to 4 Si; N to 1 Si (×3)"}, "top": {"eV_against_the_top_on_the_structures_mesh": 0.0, "parting_Mo1–N43_Å": 3.13, "bonded": "Mo to 3 Si; N to 1 Si (×3)"}, "after": {"eV_against_the_top_on_the_structures_mesh": -0.07, "parting_Mo1–N43_Å": 3.68, "bonded": "Mo to 3 Si; N to 1 Si (×3)"}}, "at_the_top": {"bonds_to_the_slab_Å": {"Mo1–Si(s)": [2.59, 2.75, 2.9], "N29–Si(s)": [1.81], "N34–Si(s)": [1.91], "N43–Si(s)": [1.78]}, "own_bonds_Å": {"C2–C6": 1.53, "C6–C7": 1.54, "C6–C11": 1.54, "Mo1–N15": 1.79, "C6–N15": 1.46, "C16–C20": 1.52, "C20–C21": 1.54, "C20–C25": 1.53, "Mo1–N29": 1.95, "C20–N29": 1.52, "Mo1–N34": 2.17, "C30–N34": 1.47, "N34–C35": 1.47, "C39–N43": 1.45, "N43–C44": 1.45}, "bader_charge_e": -1.69, "bader_charges_e": {"Mo1": 1.48, "C2": 0.03, "C6": 0.37, "C7": 0.02, "C11": 0.03, "N15": -1.04, "C16": 0.01, "C20": 0.33, "C21": 0.02, "C25": 0.03, "N29": -1.44, "C30": 0.31, "N34": -1.33, "C35": 0.28, "C39": 0.32, "N43": -1.41, "C44": 0.36}, "work_function_eV": {"the_layer_alone": 3.58, "with_it": 2.96}, "wavenumbers_cm-1": "89i 65 76 86 93 110 115 119 135 142 148 155 158 170 184 200 206 212 235 237 255 263 280 281 285 288 298 305 308 317 324 335 338 359 371 389 401 405 428 436 470 480 491 507 524 547 552 562 627 785 791 866 890 897 913 916 919 932 953 968 1006 1007 1015 1019 1033 1055 1057 1073 1083 1123 1127 1137 1146 1161 1163 1183 1188 1192 1214 1219 1249 1335 1337 1340 1342 1366 1370 1377 1380 1401 1406 1410 1417 1419 1420 1422 1428 1429 1430 1432 1434 1437 1441 1443 1447 1449 1459 1465 1467 1474 1483 2841 2865 2911 2916 2940 2946 2946 2949 2952 2955 2956 2972 2978 2998 3005 3008 3011 3012 3021 3022 3026 3031 3032 3056 3057 3060 3064 3077 3092 3097", "to_the_nearest_spectators_Å": ["H32–H(l) 1.94", "H19–H(l) 1.95", "H17–H(l) 2.13"], "structure_Å": "Mo1 0.00 0.00 1.98; C2 1.45 2.33 5.02; H3 2.38 2.38 4.45; H4 0.75 3.08 4.63; H5 1.67 2.59 6.07; C6 0.84 0.93 4.96; C7 -0.51 0.99 5.70; H8 -1.20 1.69 5.20; H9 -0.34 1.37 6.73; H10 -1.00 0.02 5.78; C11 1.79 -0.05 5.68; H12 1.40 -1.08 5.67; H13 2.78 -0.05 5.19; H14 1.92 0.26 6.72; N15 0.65 0.50 3.57; C16 -1.92 -3.87 2.83; H17 -2.61 -4.00 1.98; H18 -2.35 -4.40 3.70; H19 -0.97 -4.34 2.58; C20 -1.74 -2.40 3.18; C21 -1.00 -2.34 4.53; H22 -1.74 -2.42 5.34; H23 -0.47 -1.40 4.63; H24 -0.29 -3.17 4.65; C25 -3.11 -1.75 3.40; H26 -3.64 -1.59 2.45; H27 -3.72 -2.42 4.03; H28 -3.01 -0.80 3.92; N29 -1.01 -1.67 2.06; C30 -2.93 1.29 2.52; H31 -3.47 0.45 2.09; H32 -3.49 2.22 2.33; H33 -2.82 1.17 3.61; N34 -1.62 1.44 1.88; C35 -1.09 2.75 2.27; H36 -1.80 3.54 1.95; H37 -0.12 2.94 1.79; H38 -0.98 2.79 3.36; C39 3.47 -1.54 2.38; H40 3.92 -0.92 1.60; H41 3.23 -0.91 3.26; H42 4.21 -2.30 2.70; N43 2.25 -2.17 1.90; C44 1.65 -2.90 3.00; H45 0.80 -3.49 2.66; H46 2.40 -3.56 3.47; H47 1.33 -2.18 3.76; Si(s) -1.15 -2.06 0.30; Si(s) 1.20 0.11 -0.32; Si(s) -1.60 1.06 0.01; Si(s) 1.95 -2.38 0.15; H(l) -5.35 1.86 1.88; H(l) -0.24 -5.95 1.77; H(l) -3.82 -5.74 1.76"}}, "notes": ["In RPBE the reactant lies above the free molecule at this structure, so barriers and rates from that state mean little there."], "doubts": ["Some of these results are doubtful; see the notes after them."], "notes_on_the_results": {"doubts": ["Mo((CH3)3CN)2(N(CH3)2)2*, with the layer, moves an atom of the slab by about 1.5 Å, so it doesn't simply lie on the face as that was cut.", "The top, with the layer, moves an atom of the slab by about 1.67 Å, so it doesn't simply lie on the face as that was cut."]}, "run_times": ["a search for a fragment's layers with the learned potential PET-MAD (224 atoms): 6,146 s on 16 vCPUs (AMD EPYC).", "anneals by molecular dynamics, and relaxations with a learned potential, and not DFT (154 atoms): 110 s on one shared H100.", "relaxations with a learned potential, and not DFT (154 atoms): 2 s on one shared H100.", "rev-vdW-DF2 relaxation of a slab in our DFT code, 5 runs (154 atoms): 217 to 516 s each on 16 vCPUs (AMD EPYC, Intel Xeon).", "rev-vdW-DF2 single point on a slab in our DFT code, with a search for lower electronic states, 3 runs (154 to 201 atoms): 44 to 570 s each on 16 vCPUs (AMD EPYC, Intel Xeon).", "a search for a fragment's poses with the learned potential PET-MAD (159 atoms): 3,012 s on 16 vCPUs (AMD EPYC).", "a search for a step's saddles with the learned potential PET-MAD, 4 runs (159 to 201 atoms): 2,907 to 5,926 s each on 16 vCPUs (AMD EPYC, Intel Xeon).", "a search for a fragment's poses among spectators with the learned potential PET-MAD (201 atoms): 3,572 s on 16 vCPUs (AMD EPYC).", "rev-vdW-DF2 search for a saddle and its ends in our DFT code, with the learned potential PET-MAD choosing the steps, 3 runs (201 atoms): 1,398 to 16,953 s each on 16 vCPUs (AMD EPYC, Intel Xeon).", "r²SCAN+rVV10 single point on a slab in our DFT code, with a search for lower electronic states, 2 runs (154 to 201 atoms): 162 to 232 s each on 16 vCPUs (AMD EPYC).", "optB88-vdW single point on a slab in our DFT code, with a search for lower electronic states, 2 runs (154 to 201 atoms): 56 to 171 s each on 16 vCPUs (AMD EPYC, Intel Xeon).", "RPBE single point on a slab in our DFT code, with a search for lower electronic states, 2 runs (154 to 201 atoms): 37 s each on 16 vCPUs (AMD EPYC).", "rev-vdW-DF2 relaxation of a held top in our DFT code, with the learned potential PET-MAD choosing the steps (201 atoms): 251 s on 16 vCPUs (Intel Xeon).", "rev-vdW-DF2 force constants of an adsorbate by finite differences in our DFT code, 8 runs (201 atoms): 762 to 2,542 s each on 16 vCPUs (AMD EPYC, Intel Xeon)."]}